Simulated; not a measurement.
{"material": "amorphous Zr₆₇Si₃₃ oxynitride with 22% N", "nominal_atomic_percent": {"N": 14.15, "O": 50.16, "Si": 11.78, "Zr": 23.91}, "how_its_cells_were_made": "The learned potential PET-MAD-S 1.6 cooled 6 melts of about 99 atoms (starting temperature 3700 to 4300 K) at 82 to 95 K/ps, with its pressure corrected to DFT's, to 45% of their starting temperature, and then to 300 K in a few ps. VASP, in r²SCAN+rVV10 without spin, then relaxed each glass's atoms and volume at 0 K. Springs kept the hot anions from pairing. So fast a quench leaves more disorder than a real glass has, and the composition may really crystallise or unmix.", "cell": "Number 4 of 6. One cell's values scatter about the glass's.", "atoms_in_the_cell": {"N": 14, "O": 51, "Si": 12, "Zr": 24}, "structure": {"method": "A learned potential's quench, last relaxed in r²SCAN+rVV10 by our DFT code.", "cubic_cell_side_angstrom": 11.026, "positions_angstrom": {"N": [[0.53, 1.34, 9.66], [5.48, 4.07, 0.26], [4.88, 1.6, 5.47], [4.74, 5.5, 9.09], [6.41, 9.91, 8.78], [4.77, 10.29, 3.59], [4.3, 3.43, 3.9], [5.69, 9.88, 6.14], [10.56, 4.04, 9.24], [2.14, 6.75, 9.86], [6.15, 4.43, 6.19], [6.91, 3.05, 4.16], [8.67, 1.47, 10.31], [2.08, 3.41, 10.43]], "O": [[4.95, 7.69, 4.64], [10.34, 8.11, 10.12], [9.96, 3.27, 1.01], [9.22, 4.09, 3.99], [7.43, 2.33, 1.55], [1.79, 10.74, 3.64], [0.11, 1.01, 1.76], [2.58, 0.41, 7.97], [6.01, 0.93, 10.24], [6.21, 8.28, 2.29], [7.82, 10.38, 1.7], [7.58, 7.32, 10.96], [3.11, 8.03, 2.22], [8.38, 6.52, 5.46], [7.48, 5.46, 8.34], [3.21, 0.63, 10.76], [3.58, 8.89, 9.14], [3.68, 3.97, 6.83], [9.41, 1.14, 3.61], [8.62, 6.21, 2.63], [5.02, 1.35, 2.1], [1.3, 3.08, 7.67], [10.29, 6.22, 7.75], [6.97, 2.85, 8.49], [4.67, 6.75, 0.45], [0.63, 10.47, 5.86], [8.17, 8.93, 7.09], [0.56, 3.46, 3.21], [7.4, 0.99, 6.46], [8.69, 3.77, 6.7], [9.72, 0.01, 8.34], [2.93, 6.02, 4.31], [10.6, 2.48, 5.6], [8.09, 4.46, 10.6], [3.13, 9.53, 5.54], [4.7, 9.68, 0.29], [0.72, 5.47, 5.58], [1.11, 8.13, 4.68], [1.18, 8.71, 8.16], [10.36, 5.6, 0.32], [6.16, 7.42, 7.35], [2.2, 1.94, 5.08], [3.01, 7.04, 7.2], [1.36, 9.29, 0.31], [2.42, 2.09, 2.41], [0.74, 6.05, 3.06], [3.29, 4.99, 1.78], [10.05, 8.63, 1.66], [6.05, 5.37, 2.88], [5.11, 1.0, 7.82], [10.08, 10.54, 10.97]], "Si": [[5.48, 3.21, 5.12], [10.8, 9.09, 0.32], [9.68, 4.19, 10.71], [6.53, 9.01, 7.36], [7.26, 4.08, 7.47], [1.37, 6.54, 4.5], [10.04, 0.68, 9.81], [0.89, 2.99, 9.28], [2.52, 7.82, 8.51], [5.79, 0.53, 6.38], [1.66, 9.66, 4.86], [4.66, 9.25, 4.92]], "Zr": [[3.15, 2.13, 6.85], [1.79, 1.59, 0.52], [10.77, 4.2, 6.8], [3.19, 8.32, 0.29], [4.44, 10.78, 9.42], [10.26, 4.88, 2.44], [4.59, 6.89, 2.78], [2.48, 4.19, 3.35], [8.61, 2.23, 5.07], [0.8, 10.61, 7.83], [7.57, 5.2, 4.23], [3.49, 4.96, 10.7], [5.77, 10.38, 1.83], [6.88, 2.69, 10.63], [8.44, 7.0, 7.27], [3.73, 1.06, 3.69], [5.69, 3.33, 2.31], [0.52, 1.49, 3.77], [7.47, 0.55, 8.65], [6.36, 5.83, 10.35], [0.11, 6.41, 9.61], [4.61, 5.81, 7.17], [8.12, 7.97, 1.66], [9.06, 0.99, 1.48]]}}, "density": {"method": "The volume that VASP's r²SCAN+rVV10 gave after the learned potential's quench.", "known_error": "It was 4% from the measured density (root mean square) in 45 oxide glasses and dense films.", "g_per_cm3": 4.38}, "thermal_conductivity": {"method": "Calculated by the harmonic theory of Allen and Feldman, in r²SCAN+rVV10 without spin, by our plane-wave PAW DFT code. That relaxed the cell's atoms again at its volume, to 0.003 eV/Å, and found its force constants by perturbation theory, at 500 eV and Γ. They were interpolated to 4×4×4 wavevectors, with the long-ranged forces of the Born charges. A mode's diffusivity sums its couplings to the others by the heat flux, and we gave that sum's delta function a Gaussian's standard deviation of 1.2 meV, which is four spacings of the lower half of the modes. The modes have Bose–Einstein statistics, and the structure is frozen at every temperature. Anharmonicity, the long free paths of sound waves, any electrons' heat and a film's interfaces are left out.", "known_error": "It usually reads low, and it failed its check on films. For about 55 bulk oxide glasses at room temperature, it gave a median 0.8 of the measured value, and 0.65 to 1.1 for eight in ten. About a quarter of those were measured as diffusivities, which we multiplied by our own heat capacities. For 19 oxide and nitride films the median was 0.8 too, but that range was 0.5 to 1.6, and it predicted the changes between one laboratory's films no better than assuming none. In–Zn and In–Ga–Zn oxides read 0.45 to 0.75, and no oxide of Hf or Zr could be checked. Other temperatures are nearly unchecked, and the cold values can be much lower still, as Si₃N₄'s was at 100 K.", "at_300_k_w_per_m_k": 0.853, "along_x_y_and_z_at_300_k_w_per_m_k": [0.909, 0.842, 0.809], "by_temperature_w_per_m_k": {"100 K": 0.425, "150 K": 0.591, "200 K": 0.708, "250 K": 0.792, "300 K": 0.853, "400 K": 0.933, "500 K": 0.98, "600 K": 1.01}}, "dielectric_response": {"method": "Perturbation theory in r²SCAN+rVV10 by our DFT code, on a shifted 2×2×2 mesh, with the ions' part from the harmonic modes at Γ. One soft mode can dominate that part in a cell.", "known_error": "These weren't themselves checked against measurements. In 356 oxide cells both constants were a median 2% above those of a method in VASP, whose static constant erred by about 25% against measured oxides. That one was 1.6 to 1.8 times too high for five of nine films with much La or Zr, and only 0.4 to 0.6 of the four highest measured constants, those of Nb₂O₅, SrTa₂O₆, LaLuO₃ and a bismuth borate.", "electronic_dielectric_constant": 4.22, "static_dielectric_constant": 15.7, "mean_born_charges_e": {"N": -2.76, "O": -2.34, "Si": 3.44, "Zr": 4.86}}, "run_times": ["r²SCAN+rVV10 relaxation, perturbation theory with a field and Allen–Feldman sums in our DFT code (101 atoms): 514 s on 16 vCPUs (AMD EPYC)."]}